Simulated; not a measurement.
{"formula": "Li3AuS2", "space_group": "Ibam", "property": "Seebeck coefficient against doping and temperature", "of": {"carriers": "electrons"}, "method": {"name": "Boltzmann equation at a constant relaxation time, on HSE06's bands with spin–orbit coupling, as our own script fitted them to its levels and r²SCAN's", "program": "The DFT code and BoltzTraP2 26.3.1", "known_error": "In our only tests with gaps over 1 eV in r²SCAN, on three oxides and TiCoSb, whose gaps reach 2.2 eV, it fell short of all 14 measured coefficients, typically by a third."}, "notes": ["BoltzTraP2 interpolated the bands from 259 k-points that symmetry leaves distinct, and misses further points near the edges by about 1 meV.", "Each mass is that of one parabolic band with as many electrons and the same conductivity or Seebeck coefficient.", "The values without an axis are for grains of all orientations side by side.", "While one sign of carrier conducts, the coefficient depends on how the relaxation time changes with energy, and not on its length. The second set of values has scattering in proportion to the density of states, which in doped crystals missed measurements by more, nearly always falling short, and sometimes had the wrong sign.", "The highest power factor is sought among the dopings of 10¹⁷ to 10²¹ per cm³ that give the coefficient the carriers' own sign, and leave the Fermi level within 0.5 eV of the gap.", "Doping only moves the Fermi level in the static crystal's bands, which is crude at 10²¹ per cm³. Phonon drag and polarons are left out, and whether the crystal can be so doped or so heated isn't calculated.", "The remaining notes are on the crystal's structure and ground state.", "The gap in r²SCAN is typically 20 to 30% too narrow, by our tests.", "With spin–orbit coupling a gap in r²SCAN is usually too narrow, so it needn't be nearer the real one than the gap without."], "caution": "The crystal's structure or ground state is in some doubt; see the notes after the results.", "structure": {"cell": {"a": 5.786, "b": 11.268, "c": 6.295}, "sites": [["Li", "4a", 0, 0, 0.25], ["Li", "8g", 0, 0.2723, 0.25], ["Au", "4d", 0.5, 0, 0], ["S", "8j", 0.2069, 0.1411, 0]], "relaxed_in": "r²SCAN", "starting_structure": "a measured one from the Crystallography Open Database"}, "values": {"net_doping_per_cm3": [1e+18, 1e+19, 1e+20, 1e+21], "seebeck_coefficient_microvolt_per_K": {"300 K": [-435, -243, -87, -15], "600 K": [-528, -331, -151, -32], "900 K": [-581, -384, -195, -50]}, "seebeck_coefficient_with_scattering_by_density_of_states_microvolt_per_K": {"300 K": [-372, -190, -58, 2], "600 K": [-473, -279, -109, -4], "900 K": [-527, -330, -147, -11]}, "seebeck_coefficient_by_axis_microvolt_per_K": {"a": {"300 K": [-439, -246, -88, -20], "600 K": [-531, -334, -153, -40], "900 K": [-584, -387, -198, -58]}, "b": {"300 K": [-432, -241, -86, 0], "600 K": [-526, -330, -149, -5], "900 K": [-576, -379, -189, -15]}, "c": {"300 K": [-433, -242, -86, -22], "600 K": [-526, -330, -150, -44], "900 K": [-581, -384, -196, -65]}}, "conductivity_over_relaxation_time_1e18_per_ohm_m_s": {"300 K": [0.069, 0.68, 6.6, 51], "600 K": [0.066, 0.66, 6.4, 49], "900 K": [0.063, 0.63, 6.1, 47]}, "conductivity_over_relaxation_time_by_axis_1e18_per_ohm_m_s": {"a": {"300 K": [0.073, 0.73, 7.2, 60], "600 K": [0.072, 0.72, 7.1, 59], "900 K": [0.07, 0.7, 6.9, 57]}, "b": {"300 K": [0.066, 0.65, 6.1, 42], "600 K": [0.062, 0.62, 6.0, 38], "900 K": [0.059, 0.59, 5.7, 35]}, "c": {"300 K": [0.067, 0.66, 6.3, 50], "600 K": [0.064, 0.63, 6.1, 50], "900 K": [0.061, 0.6, 5.9, 49]}}, "fermi_level_above_the_conduction_band_bottom_eV": {"300 K": [-0.06, 0.01, 0.12, 0.5], "600 K": [-0.18, -0.06, 0.1, 0.49], "900 K": [-0.33, -0.14, 0.07, 0.48]}, "conductivity_mass_in_electron_masses": {"300 K": [0.41, 0.41, 0.43, 0.55], "600 K": [0.43, 0.43, 0.44, 0.58], "900 K": [0.45, 0.45, 0.46, 0.6]}, "seebeck_mass_in_electron_masses": {"300 K": [0.63, 0.64, 0.66, 0.51], "600 K": [0.65, 0.65, 0.66, 0.53], "900 K": [0.66, 0.66, 0.66, 0.56]}, "highest_power_factor_over_relaxation_time_1e10_W_per_m_K2_s": {"300 K": 5.3, "600 K": 15, "900 K": 25}, "doping_at_that_power_factor_per_cm3": {"300 K": 5e+19, "600 K": 1e+20, "900 K": 2e+20}, "seebeck_coefficient_at_that_power_factor_microvolt_per_K": {"300 K": -128, "600 K": -135, "900 K": -144}, "gap_of_these_bands_eV": 2.61}, "ground_state": {"method": "r²SCAN", "program": "dft", "energy_above_hull_meV_per_atom": 0, "magnetic_order": "none"}, "notes_on_the_results": {"notes": ["The bands are r²SCAN's, corrected by a fit to HSE06's own levels at 44 k-points. Near the edges the fit misses a point that is left out of it by about 2 meV, on average.", "The bands have a gap of 2.61 eV, against a gap of 2.17 eV in r²SCAN with spin–orbit coupling.", "Within 0.3 eV of their bottom, the conduction bands have minima at the zone-boundary point k = (0, 1, 0) (one valley) and at Γ (one valley, 0.01 eV higher). Here k is in the reciprocal axes of the conventional cell. Valleys with a barrier of under 15 meV between them count as one.", "The remaining notes are on the crystal's structure and ground state.", "Learned potentials relaxed some other structures of this formula and put them higher, and DFT didn't calculate them, so one may still be lower."]}, "run_times": {"this_property": ["r²SCAN+SOC single point with band energies, 6 runs (12 atoms, 48 k-points): from 7 s (bands at 8 k-points) to 29 s (bands at 130 k-points) on 16 vCPUs (AMD EPYC), summing to 95 s.", "Gaussian-process model of a hybrid's correction to the bands, 3 runs: 1 to 2 s each on 4 vCPUs (AMD EPYC), summing to 5 s.", "HSE06+SOC single point with band energies, 2 runs (12 atoms, 3×3×3 k-mesh, light settings): 48 s (bands at 16 k-points) and 84 s (bands at 20 k-points) on 16 vCPUs (AMD EPYC).", "BoltzTraP2, band interpolation and Boltzmann transport (12 atoms, 7 bands, 259 irreducible k-points): 12 s on 4 vCPUs (AMD EPYC).", "BoltzTraP2, band interpolation and search for valleys (12 atoms, 7 bands, 259 irreducible k-points): 8 s on 4 vCPUs (AMD EPYC).", "Together these used 62 vCPU-minutes."]}}